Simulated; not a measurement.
{"formula": "Hf2GeSb3", "space_group": "P-4m2", "property": "Bader charges", "method": {"name": "r²SCAN, with Bader's analysis of the density", "program": "our DFT code", "known_error": "In our tests on over 100 crystals, our DFT code's and VASP's mean charges of an element differed by 0.01 e in the median, and by about 0.3 e at most, in perchlorates, where our DFT code's match a calculation with all the electrons."}, "notes": ["Sites are numbered by element in the order of the structure's list, and are given only where an element's atoms differ by 0.05 e or more.", "A Bader charge is not an oxidation state: in a salt it's usually smaller, and in an alloy it also counts how the atoms share the space.", "Our own script averages the atoms' charges, and gives any maximum of the density on a bond between two like atoms of a non-metal or metalloid to those atoms.", "Electrons between the atoms, as in an electride, count as an atom's unless the density has a maximum there.", "The values leave out spin–orbit coupling."], "structure": {"cell": {"a": 3.943, "c": 8.6}, "sites": [["Hf", "2g", 0, 0.5, 0.2576], ["Ge", "1a", 0, 0, 0], ["Sb", "1b", 0.5, 0.5, 0], ["Sb", "2g", 0, 0.5, 0.6143]], "relaxed_in": "r²SCAN", "starting_structure": "a calculated one, made by putting other elements into a structure from the Materials Project or the Crystallography Open Database and relaxing it with the learned potential PET-OMat"}, "values": {"mean_charges_e": {"Hf": 1.5, "Ge": -0.61, "Sb": -0.8}, "charges_of_unlike_sites_e": {"Sb1": -0.57, "Sb2": -0.91}, "mean_basin_volumes_Å3": {"Hf": 15.2, "Ge": 20.5, "Sb": 27.6}}, "ground_state": {"method": "r²SCAN", "program": "our DFT code", "energy_above_hull_meV_per_atom": 4, "magnetic_order": "none"}, "run_times": {"this_property": ["Our DFT code, r²SCAN single point with Bader charges (6 atoms, 648 k-points): 24 s on 4 vCPUs (AMD EPYC)."]}}